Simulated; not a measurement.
{"formula": "AgF", "space_group": "Fm-3m", "property": "the electronic and static permittivities, Born charges and optical vibrations at Γ", "method": {"name": "the dielectric response, starting from the crystal as relaxed in r²SCANh", "program": "our DFT code", "run_in": "r²SCANh", "as_run": ["Our DFT code calculated the response to a field and the vibrations at Γ by perturbation theory in r²SCANh, for the relaxed crystal."], "by_quantity": ["birefringence: r²SCANh, of the electrons alone, at long wavelengths; in size", "refractive index: r²SCANh, of the electrons alone, at long wavelengths"], "in_general": "Perturbation theory gives the electronic permittivity and, except in most magnets, the Born charges. Where it can't take the ground state's functional, another stands in. Harmonic vibrations give the ions' part. Against measurements, r²SCAN's electronic permittivity was typically 5% off (HSE06's 2%), at worst 31% high or 66% low, and the top frequency 3%. Across 120 crystals, r²SCAN's static permittivity was typically 4% off below 20, and 21% above. Our DFT code gives the electrons' response and force constants. A repeat uses VASP. Our own scripts take slopes where runs give only forces or Berry phases, impose symmetry and sum rules, find the modes, and apply Gonze and Lee's formulas."}, "notes": ["Our DFT code calculated the response to a field and the vibrations at Γ by perturbation theory in r²SCANh, for the relaxed crystal."], "values": {"electronic_permittivity": 3.58, "static_permittivity": 9.1, "refractive_index": 1.892, "birefringence": 0, "lowest_optical_vibration_at_Γ_in_cm⁻¹": 190, "highest_vibration_at_Γ_without_the_longitudinal_shift_in_cm⁻¹": 190, "highest_vibration_at_Γ_with_the_longitudinal_shift_in_cm⁻¹": 304}, "structure": {"cell": {"a": 4.921}, "sites": [["Ag", "4a", 0, 0, 0], ["F", "4b", 0.5, 0.5, 0.5]], "relaxed_in": "r²SCANh", "starting_structure": "a measured one from the Crystallography Open Database"}, "notes_on_the_results": {"notes": ["Electronic permittivity ε∞, with the ions held: 3.58. Well below the gap and above the vibrations, the mean gives a refractive index of 1.892.", "Born charges in e, as means over directions: Ag +1.40, F −1.40.", "Static permittivity, with the ions free and the cell held: 9.15. The ions' part comes from the vibration at 190 cm⁻¹, whose kinetic energy is 85% F and 15% Ag.", "Optical vibrations at Γ, without the longitudinal shift, in cm⁻¹: 190* (×3). Those marked * are infrared-active. With the field that a long polar wave brings, the highest frequency in any direction is 304 cm⁻¹."]}, "run_times": {"this_calculation": ["Our DFT code, r²SCANh DFPT Γ-point phonons with their ground state (2 atoms, 11×11×11 k-mesh): 74 s on 16 vCPUs (Intel Xeon).", "Our DFT code, r²SCANh single point (2 atoms, 7×7×7 k-mesh): 12 s on 16 vCPUs (Intel Xeon).", "Our DFT code, r²SCANh DFPT permittivity and Born charges with their ground state (2 atoms, 7×7×7 k-mesh): 30 s on 16 vCPUs (Intel Xeon).", "Together these used 31 vCPU-minutes."]}}